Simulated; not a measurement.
{"material": "amorphous SiO₂/largely crystalline HfO₂ with an oxide layer of 75% Gd and 25% V", "family": "dipole layers between amorphous silica and largely crystalline hafnia", "design": {"dopant": "V", "codopant": "Gd", "share": 75}, "added_cations_1e14_per_cm2": {"Gd": 5.44, "V": 1.81}, "method": "Learned potentials made this structure. NEP89 quenched the two films, and PET-MAD relaxed them, and then, with every mass set to 25 u, melted the middle of the stack at 5000 K, held it at 3200 K for 4.5 ps, cooled it to 1400 K in 9 ps and then to 100 K, and relaxed it. r²SCAN in VASP at 420 eV (PAW, Γ point, dipole correction) then relaxed it for up to 12 steps, towards 0.12 eV/Å. Atoms tagged 0 stayed where the potentials put them, and those tagged 2 moved as one body. A threshold shift is the vacuum step of a blank, which is the same stack with a layer of HfO₂, less this stack's. The learned potential is poor for open 4f shells, so it melted Y in place of Gd, and only the DFT relaxation tells the two apart. There Gd is trivalent, with its 4f electrons held in the core, so their levels are left out of the gap. Our DFT code has no PAW file of Eu, Gd or Yb with 4f in the core, so VASP calculated these cells. The undoped ones are our DFT code's.", "check_against_measurements": "This method missed its check: for six elements, differences between mean shifts were 0.32 V off, where 0.25 was allowed and predicting no change gives 0.44. That supports a large change's direction, and not its size. The other quantities are unchecked. Measured with Gd alone, in other stacks: about −0.35 V from a cap of unknown dose, though +0.11 V without the gate's silicon overlayer (Caraveo-Frescas et al., Applied Physics Letters, 2012). No measured shift was compared for V.", "limits": "There is no silicon channel, gate metal or fixed charge, and the layer was put at the interface by hand. The potentials have no explicit long-range electrostatics. PET-MAD's energies favour large dipoles more than r²SCAN's do, so it probably exaggerates differences between layers. The slab's free faces can set its gap. The melt's height is fixed by an assumed volume for each oxide, which the added thickness mostly repeats.", "note": "This is one small glass. Its step scatters from glass to glass by 0.6 to 1.2 V, depending on the layer, so only the mean of many is a prediction. A state's shares are of its weight inside VASP's PAW spheres, and another division would give other shares.", "zero_of_the_shifts": "The blank only adds HfO₂ to HfO₂, which should shift nothing, yet its vacuum step lies 0.26 ± 0.05 V from that of the stack with no layer, for an unknown cause. So the zero of these shifts is unsure by about that much, and those from the blank were mostly more negative than the measured ones.", "threshold_shift_of_all_cells_V": {"mean": -0.349, "standard_error": 0.066, "cells": 128, "mean_from_the_stack_with_no_layer": -0.084}, "r2SCAN": {"vacuum_step_hafnia_less_silica_eV": -1.11, "slab_gap_eV": 2.247, "highest_filled_state_shares": {"Si": 0.0, "O": 0.93, "Hf": 0.07, "Gd": 0.0, "V": 0.0}, "lowest_empty_state_shares": {"Si": 0.01, "O": 0.18, "Hf": 0.02, "Gd": 0.01, "V": 0.78}, "threshold_shift_V": -1.032, "largest_force_left_eV_per_angstrom": 0.114, "dopants": {"Gd": {"effective_coordination_number": 5.65, "oxygen_bond_angstrom": 2.314, "share_of_its_oxygens_on_Si": 0.32, "share_of_its_oxygens_on_Hf": 0.81}, "V": {"effective_coordination_number": 4.01, "oxygen_bond_angstrom": 1.749, "share_of_its_oxygens_on_Si": 0.33, "share_of_its_oxygens_on_Hf": 0.78}}, "Si_O_Si_bridges": 41, "oxygens_on_one_Si": 14, "O_O_bonds": 0}, "structure_from_the_learned_potentials": {"cell_angstrom": [10.5, 10.5, 30.0], "elements": "Si Si O O O Si O Si Si O O Si O O Si O O O O O O Si O O Si Si Si Si O O O Si O O O O Si O Si O O O O O Si O O O Si O O Si O Si O O Si O O O Si O Si O O O O O Si O Si O Hf O Hf O O O O O O O O O Hf Hf Hf Hf O O O O O O O Hf Hf Hf O O O O O Hf Hf O O O O Hf O Hf O O O Hf O Hf Hf O Hf O O Hf O O O O Hf Hf Hf O Hf O O O O O Hf O Hf O O O O Gd V Gd V Gd O O Gd Gd Gd O O O O O O O O O O O", "tags": "1101001110111000010010110100001001100010000000110111110001011111001110111111111111212121212221121122212222212222121221221212122121211121211112221111111111111111111111", "positions_angstrom": [[0.363, 5.515, 16.074], [5.78, 7.537, 9.742], [6.332, 1.3, 5.411], [8.491, 4.69, 11.771], [5.314, 8.679, 8.618], [4.929, 1.329, 6.264], [1.702, 1.464, 10.986], [8.199, 3.496, 10.759], [4.533, 5.128, 13.492], [9.841, 3.925, 7.138], [6.709, 2.847, 11.045], [7.27, 0.066, 13.076], [0.956, 3.867, 11.783], [1.359, 10.039, 5.657], [8.41, 9.022, 7.605], [3.289, 8.158, 5.838], [5.456, 6.79, 6.634], [9.382, 4.781, 15.994], [3.045, 9.826, 7.85], [9.927, 9.384, 7.176], [4.524, 6.631, 10.238], [8.284, 3.799, 7.6], [1.675, 8.504, 15.543], [0.354, 0.353, 15.01], [10.483, 0.13, 6.303], [10.433, 7.72, 12.513], [7.74, 1.018, 6.185], [6.879, 6.454, 7.329], [4.402, 2.863, 6.345], [0.426, 1.409, 7.173], [9.438, 2.374, 10.968], [3.821, 6.833, 6.617], [3.861, 0.31, 5.574], [4.235, 1.971, 11.742], [9.686, 2.544, 13.764], [8.003, 7.577, 7.0], [0.567, 2.962, 7.564], [3.082, 6.84, 8.095], [0.539, 2.599, 10.742], [7.867, 2.301, 7.172], [8.279, 9.181, 9.197], [9.19, 0.723, 5.432], [6.716, 6.516, 8.948], [3.444, 5.372, 5.99], [4.472, 10.071, 8.624], [1.948, 3.514, 6.99], [0.803, 6.429, 12.021], [3.979, 0.034, 10.099], [2.856, 9.693, 6.22], [3.232, 0.153, 15.03], [1.5, 5.288, 17.214], [3.496, 5.82, 9.263], [6.679, 8.122, 10.943], [9.539, 1.266, 14.664], [8.104, 3.951, 9.191], [0.556, 2.949, 9.182], [3.469, 4.04, 6.94], [9.56, 7.242, 13.784], [7.447, 10.14, 6.967], [8.548, 0.046, 14.108], [5.685, 2.508, 12.243], [2.965, 10.213, 12.481], [1.854, 5.245, 11.697], [3.173, 5.232, 12.624], [3.98, 4.497, 8.445], [5.157, 0.792, 7.798], [2.254, 5.377, 10.157], [7.848, 10.299, 11.586], [3.184, 0.804, 11.304], [7.414, 4.981, 6.904], [8.104, 8.924, 10.772], [9.447, 8.197, 11.312], [7.658, 6.739, 20.466], [2.089, 5.349, 19.858], [0.573, 1.734, 20.498], [6.265, 9.437, 13.566], [5.224, 2.724, 16.345], [0.667, 8.047, 19.016], [10.188, 7.004, 16.482], [10.331, 0.29, 19.308], [4.369, 10.136, 19.658], [9.316, 2.721, 20.965], [2.334, 9.583, 24.581], [5.387, 0.114, 17.014], [2.332, 2.899, 23.055], [0.572, 6.574, 20.404], [5.832, 8.148, 23.061], [5.856, 7.861, 14.596], [4.082, 6.745, 22.575], [5.768, 2.55, 20.905], [9.334, 9.579, 24.585], [7.582, 9.267, 22.768], [2.332, 1.523, 24.528], [9.254, 8.115, 20.838], [6.417, 5.188, 20.226], [4.084, 0.234, 24.152], [10.228, 8.735, 15.197], [2.284, 3.75, 18.432], [2.333, 6.773, 24.53], [0.582, 9.266, 22.765], [0.585, 6.746, 22.574], [7.68, 7.685, 15.49], [0.582, 4.016, 22.762], [5.832, 2.9, 23.055], [7.584, 0.232, 24.154], [2.33, 4.332, 24.582], [7.581, 6.747, 22.574], [2.367, 2.798, 20.874], [4.081, 1.496, 22.571], [7.583, 5.483, 24.154], [0.585, 1.495, 22.569], [9.333, 2.899, 23.055], [7.498, 3.008, 18.49], [5.834, 4.328, 24.584], [2.358, 7.83, 20.975], [4.082, 5.483, 24.156], [7.584, 1.495, 22.57], [2.41, 9.234, 19.412], [0.583, 5.482, 24.153], [9.333, 6.77, 24.528], [3.987, 1.416, 20.47], [4.083, 4.017, 22.767], [3.636, 7.728, 18.603], [9.333, 8.149, 23.059], [4.158, 4.923, 17.808], [4.086, 9.269, 22.764], [9.333, 1.519, 24.524], [9.319, 5.525, 20.195], [2.334, 8.149, 23.058], [3.657, 1.128, 16.844], [0.584, 0.234, 24.151], [5.892, 7.818, 20.674], [7.482, 3.451, 20.302], [2.142, 0.311, 20.627], [5.832, 9.577, 24.589], [5.581, 6.33, 13.386], [9.333, 4.33, 24.582], [7.545, 10.176, 18.7], [8.21, 6.358, 16.752], [5.105, 7.734, 16.434], [9.27, 9.176, 18.9], [5.834, 1.517, 24.522], [7.583, 4.017, 22.765], [5.83, 6.768, 24.53], [3.788, 2.282, 18.666], [7.16, 1.362, 17.266], [5.079, 4.399, 16.472], [0.436, 1.098, 17.2], [2.608, 9.432, 14.057], [9.751, 4.646, 13.493], [0.611, 2.774, 18.769], [2.185, 2.537, 16.692], [3.057, 7.028, 16.508], [4.122, 6.356, 20.337], [5.703, 8.91, 18.392], [3.731, 8.185, 14.142], [0.814, 8.906, 13.2], [5.328, 3.768, 13.194], [8.987, 1.672, 16.154], [7.834, 7.408, 18.469], [9.692, 9.528, 16.986], [1.038, 5.405, 14.647], [4.12, 5.133, 15.129], [6.476, 1.463, 13.198], [2.314, 10.383, 17.69], [6.608, 5.104, 16.467]]}, "structure_after_r2SCAN": {"cell_angstrom": [10.5, 10.5, 30.0], "elements": "Si Si O O O Si O Si Si O O Si O O Si O O O O O O Si O O Si Si Si Si O O O Si O O O O Si O Si O O O O O Si O O O Si O O Si O Si O O Si O O O Si O Si O O O O O Si O Si O Hf O Hf O O O O O O O O O Hf Hf Hf Hf O O O O O O O Hf Hf Hf O O O O O Hf Hf O O O O Hf O Hf O O O Hf O Hf Hf O Hf O O Hf O O O O Hf Hf Hf O Hf O O O O O Hf O Hf O O O O Gd V Gd V Gd O O Gd Gd Gd O O O O O O O O O O O", "tags": "1101001110111000010010110100001001100010000000110111110001011111001110111111111111212121212221121122212222212222121221221212122121211121211112221111111111111111111111", "positions_angstrom": [[0.053, 5.457, 16.163], [5.748, 7.516, 9.734], [6.332, 1.3, 5.411], [8.406, 4.621, 11.774], [5.314, 8.679, 8.618], [4.929, 1.329, 6.264], [1.647, 1.416, 10.982], [8.138, 3.437, 10.742], [4.386, 5.035, 13.534], [9.841, 3.925, 7.138], [6.644, 2.785, 11.023], [7.099, -0.021, 13.073], [0.883, 3.822, 11.764], [1.359, 10.039, 5.657], [8.41, 9.022, 7.605], [3.289, 8.158, 5.838], [5.456, 6.79, 6.634], [9.094, 4.715, 15.961], [3.045, 9.826, 7.85], [9.927, 9.384, 7.176], [4.502, 6.603, 10.235], [8.284, 3.799, 7.6], [1.383, 8.452, 15.558], [0.102, 0.242, 15.072], [10.483, 0.13, 6.303], [10.291, 7.663, 12.538], [7.74, 1.018, 6.185], [6.879, 6.454, 7.329], [4.402, 2.863, 6.345], [0.426, 1.409, 7.173], [9.384, 2.318, 10.922], [3.821, 6.833, 6.617], [3.861, 0.31, 5.574], [4.166, 1.902, 11.766], [9.551, 2.413, 13.728], [8.003, 7.577, 7.0], [0.567, 2.962, 7.564], [3.082, 6.84, 8.095], [0.489, 2.551, 10.727], [7.867, 2.301, 7.172], [8.279, 9.181, 9.197], [9.19, 0.723, 5.432], [6.716, 6.516, 8.948], [3.444, 5.372, 5.99], [4.472, 10.071, 8.624], [1.948, 3.514, 6.99], [0.674, 6.359, 12.078], [3.946, 0.002, 10.103], [2.856, 9.693, 6.22], [2.89, 0.147, 15.06], [1.106, 5.167, 17.353], [3.461, 5.81, 9.268], [6.63, 8.088, 10.945], [9.317, 1.165, 14.656], [8.104, 3.951, 9.191], [0.556, 2.949, 9.182], [3.469, 4.04, 6.94], [9.391, 7.206, 13.8], [7.447, 10.14, 6.967], [8.368, -0.099, 14.112], [5.616, 2.464, 12.232], [2.844, 10.147, 12.481], [1.75, 5.217, 11.685], [3.038, 5.165, 12.65], [3.98, 4.497, 8.445], [5.157, 0.792, 7.798], [2.197, 5.414, 10.162], [7.733, 10.253, 11.598], [3.119, 0.738, 11.314], [7.414, 4.981, 6.904], [8.04, 8.9, 10.762], [9.358, 8.142, 11.305], [7.276, 6.549, 20.494], [1.658, 5.185, 19.942], [0.138, 1.574, 20.553], [6.042, 9.397, 13.558], [4.877, 2.574, 16.413], [0.25, 7.922, 19.071], [9.862, 6.937, 16.533], [9.868, 0.162, 19.368], [3.942, 9.963, 19.727], [8.879, 2.545, 21.013], [1.896, 9.39, 24.614], [4.964, -0.05, 17.049], [1.893, 2.706, 23.088], [0.172, 6.438, 20.455], [5.393, 7.954, 23.094], [5.562, 7.848, 14.631], [3.644, 6.551, 22.608], [5.307, 2.37, 20.963], [8.895, 9.386, 24.618], [7.143, 9.073, 22.801], [1.893, 1.33, 24.56], [8.822, 7.961, 20.884], [6.061, 4.986, 20.251], [3.646, 0.04, 24.185], [9.941, 8.682, 15.245], [1.884, 3.611, 18.511], [1.894, 6.58, 24.563], [0.144, 9.073, 22.798], [0.147, 6.552, 22.607], [7.382, 7.591, 15.48], [0.144, 3.823, 22.795], [5.394, 2.706, 23.088], [7.145, 0.039, 24.186], [1.891, 4.138, 24.614], [7.142, 6.553, 22.607], [1.937, 2.615, 20.945], [3.643, 1.302, 22.604], [7.144, 5.29, 24.187], [0.146, 1.301, 22.602], [8.894, 2.705, 23.088], [7.047, 2.724, 18.568], [5.395, 4.134, 24.617], [1.937, 7.68, 21.009], [3.643, 5.29, 24.189], [7.145, 1.301, 22.603], [2.01, 9.06, 19.434], [0.145, 5.289, 24.186], [8.894, 6.576, 24.561], [3.535, 1.237, 20.527], [3.644, 3.824, 22.8], [3.206, 7.565, 18.601], [8.894, 7.955, 23.092], [3.79, 4.775, 17.88], [3.647, 9.076, 22.797], [8.894, 1.325, 24.556], [8.954, 5.398, 20.244], [1.895, 7.956, 23.091], [3.276, 1.024, 16.929], [0.145, 0.04, 24.184], [5.502, 7.616, 20.699], [7.027, 3.214, 20.366], [1.702, 0.152, 20.621], [5.393, 9.384, 24.622], [5.371, 6.294, 13.478], [8.895, 4.136, 24.615], [7.161, 9.994, 18.714], [7.886, 6.277, 16.752], [4.814, 7.571, 16.449], [8.879, 9.015, 18.94], [5.395, 1.324, 24.555], [7.145, 3.824, 22.798], [5.391, 6.575, 24.563], [3.372, 2.139, 18.742], [6.822, 1.14, 17.221], [4.782, 4.259, 16.577], [0.046, 0.992, 17.288], [2.336, 9.399, 14.063], [9.639, 4.55, 13.523], [0.221, 2.649, 18.856], [1.804, 2.436, 16.769], [2.721, 6.876, 16.434], [3.725, 6.15, 20.354], [5.304, 8.732, 18.454], [3.472, 8.136, 14.194], [0.642, 8.886, 13.185], [5.248, 3.737, 13.161], [8.672, 1.601, 16.091], [7.493, 7.241, 18.495], [9.303, 9.42, 17.016], [0.878, 5.439, 14.803], [3.916, 4.951, 15.147], [6.403, 1.429, 13.206], [1.941, 10.265, 17.739], [6.327, 4.96, 16.628]]}, "run_times": ["melt and quench of 2 cells with the learned potential PET-MAD, 64 runs (166 atoms): 2,123 to 7,068 s each on 4 vCPUs (AMD EPYC, Intel Xeon).", "r²SCAN relaxation in VASP, 128 runs (166 atoms): 1,186 to 7,533 s each on 16 vCPUs (AMD EPYC, Intel Xeon).", "HSE06 single point in VASP, 4 runs (166 atoms): 1,596 to 2,105 s each on 16 vCPUs (AMD EPYC)."]}